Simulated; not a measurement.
{"formula": "YAlGe", "space_group": "Cmcm", "property": "Seebeck coefficient against doping and temperature", "of": {"carriers": "electrons"}, "method": {"name": "Boltzmann equation at a constant relaxation time, on r²SCAN's bands with spin–orbit coupling", "program": "The DFT code and BoltzTraP2 26.3.1", "known_error": "In our tests on six undoped semimetals at 300 K, it had the wrong sign in four, and missed the measured coefficients by 9 to 177 μV/K. In later tests with the DFT code on ScAs and WSi₂, whose bands overlap by over 1 eV, it had the right signs, and missed their small coefficients by up to 7 μV/K. Our only test on a doped crystal whose bands overlap by over 0.1 eV in r²SCAN was Cu₃SbSe₄, which is really a semiconductor, and there it missed measured coefficients by up to 340 μV/K."}, "notes": ["Each mass is that of one parabolic band with as many electrons and the same conductivity or Seebeck coefficient. Those are of the electrons alone, and count the undoped crystal's own among them.", "The values without an axis are for grains of all orientations side by side.", "While one sign of carrier conducts, the coefficient depends on how the relaxation time changes with energy, and not on its length. The second set of values has scattering in proportion to the density of states, which in doped crystals missed measurements by more, nearly always falling short, and sometimes had the wrong sign. Among undoped semimetals it had the measured sign in CoSi, NbP, NbAs, TaAs and ScAs, but on r²SCAN's bands not in Fe₂VAl.", "Doping only moves the Fermi level in the static crystal's bands, which is crude at 10²¹ per cm³. Phonon drag and polarons are left out, and whether the crystal can be so doped or so heated isn't calculated."], "caution": "Some of these results are doubtful; see the notes after them.", "values": {"seebeck_coefficient_microvolt_per_K": null}, "structure": {"cell": {"a": 4.032, "b": 10.476, "c": 5.758}, "sites": [["Y", "4c", 0, 0.3101, 0.25], ["Al", "4a", 0, 0, 0], ["Ge", "4c", 0, 0.6049, 0.25]], "relaxed_in": "r²SCAN", "starting_structure": "a measured one from the Crystallography Open Database"}, "ground_state": {"method": "r²SCAN", "program": "dft", "energy_above_hull_meV_per_atom": 0, "magnetic_order": "none"}, "notes_on_the_results": {"notes": ["The interpolation misses further points by about 15 meV, which is more than our check allows. So the figures are only a guide, and aren't counted as this crystal's values.", "The undoped crystal's own electrons and holes change the coefficient by 10 μV/K or more up to 10²¹ per cm³ at 300 K, up to 10²¹ at 600 K and up to 10²¹ at 900 K, and the second set's often at heavier doping and lower temperature too. Those values, of which some even have their sign reversed, hang on the overlap, and on giving electrons and holes the same relaxation time. r²SCAN can close a real gap.", "The bands have an overlap of 1.88 eV, against an overlap of 1.68 eV without spin–orbit coupling. A narrow gap or an overlap can change much with the method, and these results with it.", "Within 0.3 eV of their bottom, the conduction bands have minima at a point near k = (0.43, 0.01, 0.15) (4 valleys). Here k is in the reciprocal axes of the conventional cell. Valleys with a barrier of under 15 meV between them count as one.", "BoltzTraP2 interpolated the bands from 854 k-points that symmetry leaves distinct, and misses further points in and around the overlap by about 15 meV.", "If the real crystal has a gap, even HSE06 may leave it too narrow or closed, since the structure was relaxed without one, which can move the bonds that set it.", "The undoped values hang on the overlap, and the coefficient above all on the assumption that electrons and holes have the same relaxation time. At 300, 600 and 900 K the two sets disagree even in its sign, so the bands alone don't settle it.", "No doping that was calculated gives the coefficient the carriers' own sign, so they have no power factor.", "The remaining notes are on the crystal's structure and ground state.", "Learned potentials relaxed some other structures of this formula and put them higher, and DFT didn't calculate them, so one may still be lower."]}, "run_times": {"this_property": ["r²SCAN+SOC single point with band energies, 4 runs (6 atoms, 400 k-points): from 12 s (bands at 70 k-points) to 22 s (bands at 263 k-points) on 16 vCPUs (AMD EPYC), summing to 78 s.", "BoltzTraP2, band interpolation and Boltzmann transport (6 atoms, 12 bands, 854 irreducible k-points): 36 s on 4 vCPUs (Intel Xeon).", "BoltzTraP2, band interpolation and search for valleys (6 atoms, 12 bands, 854 irreducible k-points): 29 s on 4 vCPUs (Intel Xeon).", "Together these used 25 vCPU-minutes."]}}